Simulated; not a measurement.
{"series": "the step the O vacancy + H₂ → 2 H on its cations, at the O vacancy of amorphous Al₂O₃ in a stack of Al₂O₃ on As-terminated In₀.₅Ga₀.₅As(001), by its depth at interface 1, the upper As-terminated (001) face of In₀.₅Ga₀.₅As under Al₂O₃", "what_changes": "its depth, and with it the local bonds and strain, which differ from site to site", "about": "These values are gathered from the members' own records, and the series may have further members that aren't given here. A pair of members is compared in the methods that have both. The methods disagree on it if two put it in opposite orders, each by more than any stated margin, and it's otherwise too close to tell if one is within that margin. Signs are counted likewise. A percentage is null where the mean size is within the margin. Agreement between methods doesn't show that they're right.", "quantities": [{"quantity": "the barrier from the start, in eV", "methods_and_checks": ["Plane-wave PAW DFT, with waves that fade out about a cutoff of 510 eV and end at 561, the one k-point (¼, ¼, ¼) and 0.01 eV of Gaussian smearing. A learned potential proposed each route, and r²SCAN and HSE06 each relaxed its ends and its elastic band, unless a member's note says otherwise. The other hybrids are single points on HSE06's path, and the other functionals on r²SCAN's. Each member has its own lowest route, so the partner atoms can differ, as well as what the series changes. A route has a start and an end. Each is this route's own local minimum, with the reactants or the products side by side, and their lowest form can lie well under it. A site alone was relaxed once from the clean stack's structure, with no search for lower forms. Against 10 measured activation energies of H₂'s reaction with dangling bonds and of the H's loss, with zero-point terms, HSE06 was 0.35 eV off on average (16% of their size). That missed our marks, but beat predicting no change between like cases. The others' mean misses were: HISS 0.36 eV (17%), r²SCAN 0.39 eV (18%). At the Si and Ge of a channel, its barriers counted from H₂ in the gas were on average 0.33 eV too low (21%), and its energies to free an H atom 0.48 eV too high (18%). Some of the measured barriers count from H₂ dissolved in the oxide, which could move that first error by 0.1 eV (6%) either way. Those are all in Si, SiGe, SiC or SiO₂, and no other material's, passivant's or step's energy was checked. On Al₂O₃ on As-terminated In₀.₅Ga₀.₅As(001): Its faces' As was allowed to bond to the film's metal but not to O, which sets a large dipole. Seven As atoms there are threefold. In HSE06 the film's bands, and probably its defects' levels with them, lie 1.7 eV lower against the channel than on a cation-terminated (001) face, and the barrier for electrons is 1.1 eV in place of 2.8. Measured barriers are nearer the latter."], "members": [{"member": "at a depth of 1.0 Å (O246, which was bonded to three Al)", "note": "In r²SCAN another route's end, with the products placed otherwise, lies 0.14 eV under this one's, so the barrier from there is that much higher.", "HSE06": 0.63, "HISS": 0.7, "r²SCAN": 0.52, "r²SCAN+rVV10": 0.52, "RPBE": 0.59}, {"member": "at a depth of 1.8 Å (O214, which was bonded to four Al)", "note": "In HSE06 the program warned that an end may lie above its minimum, which would make the barrier from it too low. In HSE06 the path dips at least 0.06 eV under its start on that side of the top, so the barrier from that dip is higher. The two paths differ in whether O110–Al122 changes, so some of the functionals' spread may come from that.", "HSE06": 0.14, "HISS": 0.18, "r²SCAN": 0.11, "r²SCAN+rVV10": 0.14, "RPBE": 0.16}, {"member": "at a depth of 2.8 Å (O132, which was bonded to three Al)", "note": "In HSE06 the program warned that an end may lie above its minimum, which would make the barrier from it too low. In HSE06 the path dips at least 0.09 eV under its start on that side of the top, so the barrier from that dip is higher.", "HSE06": 0.83, "HISS": 0.85, "r²SCAN": 0.95, "r²SCAN+rVV10": 0.95, "RPBE": 0.97}, {"member": "at a depth of 5.2 Å (O140, which was bonded to three Al)", "HSE06": 0.39, "HISS": 0.43, "r²SCAN": 0.41, "r²SCAN+rVV10": 0.42, "RPBE": 0.44}], "agreement": {"margin": 0.05, "all methods": {"on_each_member's_sign": {"agree": 4, "disagree": 0}, "on_each_pair's_order": {"agree": 6, "disagree": 0}}, "HISS against HSE06": {"on_each_member's_sign": {"agree": 4, "disagree": 0}, "on_each_pair's_order": {"agree": 6, "disagree": 0}, "mean_difference": 0.0425, "mean_absolute_difference_as_percent_of_the_mean_size": 8.5, "mean_absolute_difference_in_changes_between_members_as_percent_of_their_mean_size": 6.5}, "r²SCAN against HSE06": {"on_each_member's_sign": {"agree": 4, "disagree": 0}, "on_each_pair's_order": {"agree": 6, "disagree": 0}, "mean_difference": 0.0, "mean_absolute_difference_as_percent_of_the_mean_size": 14.1, "mean_absolute_difference_in_changes_between_members_as_percent_of_their_mean_size": 32.0}, "r²SCAN+rVV10 against HSE06": {"on_each_member's_sign": {"agree": 4, "disagree": 0}, "on_each_pair's_order": {"agree": 6, "disagree": 0}, "mean_difference": 0.01, "mean_absolute_difference_as_percent_of_the_mean_size": 13.1, "mean_absolute_difference_in_changes_between_members_as_percent_of_their_mean_size": 31.2}, "RPBE against HSE06": {"on_each_member's_sign": {"agree": 4, "disagree": 0}, "on_each_pair's_order": {"agree": 6, "disagree": 0}, "mean_difference": 0.0425, "mean_absolute_difference_as_percent_of_the_mean_size": 12.6, "mean_absolute_difference_in_changes_between_members_as_percent_of_their_mean_size": 24.7}}}, {"quantity": "the reverse barrier, in eV", "methods_and_checks": ["Plane-wave PAW DFT, with waves that fade out about a cutoff of 510 eV and end at 561, the one k-point (¼, ¼, ¼) and 0.01 eV of Gaussian smearing. A learned potential proposed each route, and r²SCAN and HSE06 each relaxed its ends and its elastic band, unless a member's note says otherwise. The other hybrids are single points on HSE06's path, and the other functionals on r²SCAN's. Each member has its own lowest route, so the partner atoms can differ, as well as what the series changes. A route has a start and an end. Each is this route's own local minimum, with the reactants or the products side by side, and their lowest form can lie well under it. A site alone was relaxed once from the clean stack's structure, with no search for lower forms. Against 10 measured activation energies of H₂'s reaction with dangling bonds and of the H's loss, with zero-point terms, HSE06 was 0.35 eV off on average (16% of their size). That missed our marks, but beat predicting no change between like cases. The others' mean misses were: HISS 0.36 eV (17%), r²SCAN 0.39 eV (18%). At the Si and Ge of a channel, its barriers counted from H₂ in the gas were on average 0.33 eV too low (21%), and its energies to free an H atom 0.48 eV too high (18%). Some of the measured barriers count from H₂ dissolved in the oxide, which could move that first error by 0.1 eV (6%) either way. Those are all in Si, SiGe, SiC or SiO₂, and no other material's, passivant's or step's energy was checked. On Al₂O₃ on As-terminated In₀.₅Ga₀.₅As(001): Its faces' As was allowed to bond to the film's metal but not to O, which sets a large dipole. Seven As atoms there are threefold. In HSE06 the film's bands, and probably its defects' levels with them, lie 1.7 eV lower against the channel than on a cation-terminated (001) face, and the barrier for electrons is 1.1 eV in place of 2.8. Measured barriers are nearer the latter."], "members": [{"member": "at a depth of 1.0 Å (O246, which was bonded to three Al)", "note": "In r²SCAN another route's end, with the products placed otherwise, lies 0.14 eV under this one's, so the barrier from there is that much higher.", "HSE06": 1.32, "HISS": 1.54, "r²SCAN": 1.3, "r²SCAN+rVV10": 1.28, "RPBE": 1.11}, {"member": "at a depth of 1.8 Å (O214, which was bonded to four Al)", "note": "In HSE06 the program warned that an end may lie above its minimum, which would make the barrier from it too low. In HSE06 the path dips at least 0.06 eV under its start on that side of the top, so the barrier from that dip is higher. The two paths differ in whether O110–Al122 changes, so some of the functionals' spread may come from that.", "HSE06": 1.78, "HISS": 1.93, "r²SCAN": 1.87, "r²SCAN+rVV10": 1.87, "RPBE": 1.74}, {"member": "at a depth of 2.8 Å (O132, which was bonded to three Al)", "note": "In HSE06 the program warned that an end may lie above its minimum, which would make the barrier from it too low. In HSE06 the path dips at least 0.09 eV under its start on that side of the top, so the barrier from that dip is higher.", "HSE06": 1.55, "HISS": 1.76, "r²SCAN": 1.74, "r²SCAN+rVV10": 1.72, "RPBE": 1.51}, {"member": "at a depth of 5.2 Å (O140, which was bonded to three Al)", "HSE06": 1.83, "HISS": 2.06, "r²SCAN": 1.86, "r²SCAN+rVV10": 1.84, "RPBE": 1.52}], "agreement": {"margin": 0.05, "all methods": {"on_each_member's_sign": {"agree": 4, "disagree": 0}, "on_each_pair's_order": {"agree": 4, "disagree": 1, "too_close_to_tell": 1}}, "HISS against HSE06": {"on_each_member's_sign": {"agree": 4, "disagree": 0}, "on_each_pair's_order": {"agree": 5, "disagree": 0, "too_close_to_tell": 1}, "mean_difference": 0.202, "mean_absolute_difference_as_percent_of_the_mean_size": 12.5, "mean_absolute_difference_in_changes_between_members_as_percent_of_their_mean_size": 14.2}, "r²SCAN against HSE06": {"on_each_member's_sign": {"agree": 4, "disagree": 0}, "on_each_pair's_order": {"agree": 5, "disagree": 0, "too_close_to_tell": 1}, "mean_difference": 0.0725, "mean_absolute_difference_as_percent_of_the_mean_size": 5.1, "mean_absolute_difference_in_changes_between_members_as_percent_of_their_mean_size": 39.2}, "r²SCAN+rVV10 against HSE06": {"on_each_member's_sign": {"agree": 4, "disagree": 0}, "on_each_pair's_order": {"agree": 5, "disagree": 0, "too_close_to_tell": 1}, "mean_difference": 0.0575, "mean_absolute_difference_as_percent_of_the_mean_size": 4.8, "mean_absolute_difference_in_changes_between_members_as_percent_of_their_mean_size": 40.3}, "RPBE against HSE06": {"on_each_member's_sign": {"agree": 4, "disagree": 0}, "on_each_pair's_order": {"agree": 4, "disagree": 0, "too_close_to_tell": 2}, "mean_difference": -0.15, "mean_absolute_difference_as_percent_of_the_mean_size": 9.3, "mean_absolute_difference_in_changes_between_members_as_percent_of_their_mean_size": 55.7}}}, {"quantity": "the reaction energy, in eV", "methods_and_checks": ["Plane-wave PAW DFT, with waves that fade out about a cutoff of 510 eV and end at 561, the one k-point (¼, ¼, ¼) and 0.01 eV of Gaussian smearing. A learned potential proposed each route, and r²SCAN and HSE06 each relaxed its ends and its elastic band, unless a member's note says otherwise. The other hybrids are single points on HSE06's path, and the other functionals on r²SCAN's. Each member has its own lowest route, so the partner atoms can differ, as well as what the series changes. A route has a start and an end. Each is this route's own local minimum, with the reactants or the products side by side, and their lowest form can lie well under it. A site alone was relaxed once from the clean stack's structure, with no search for lower forms. Against 10 measured activation energies of H₂'s reaction with dangling bonds and of the H's loss, with zero-point terms, HSE06 was 0.35 eV off on average (16% of their size). That missed our marks, but beat predicting no change between like cases. The others' mean misses were: HISS 0.36 eV (17%), r²SCAN 0.39 eV (18%). At the Si and Ge of a channel, its barriers counted from H₂ in the gas were on average 0.33 eV too low (21%), and its energies to free an H atom 0.48 eV too high (18%). Some of the measured barriers count from H₂ dissolved in the oxide, which could move that first error by 0.1 eV (6%) either way. Those are all in Si, SiGe, SiC or SiO₂, and no other material's, passivant's or step's energy was checked. On Al₂O₃ on As-terminated In₀.₅Ga₀.₅As(001): Its faces' As was allowed to bond to the film's metal but not to O, which sets a large dipole. Seven As atoms there are threefold. In HSE06 the film's bands, and probably its defects' levels with them, lie 1.7 eV lower against the channel than on a cation-terminated (001) face, and the barrier for electrons is 1.1 eV in place of 2.8. Measured barriers are nearer the latter."], "members": [{"member": "at a depth of 1.0 Å (O246, which was bonded to three Al)", "note": "In r²SCAN another route's end, with the products placed otherwise, lies 0.14 eV under this one's, so the barrier from there is that much higher.", "HSE06": -0.69, "HISS": -0.84, "r²SCAN": -0.78, "r²SCAN+rVV10": -0.76, "RPBE": -0.52}, {"member": "at a depth of 1.8 Å (O214, which was bonded to four Al)", "note": "In HSE06 the program warned that an end may lie above its minimum, which would make the barrier from it too low. In HSE06 the path dips at least 0.06 eV under its start on that side of the top, so the barrier from that dip is higher. The two paths differ in whether O110–Al122 changes, so some of the functionals' spread may come from that.", "HSE06": -1.64, "HISS": -1.75, "r²SCAN": -1.76, "r²SCAN+rVV10": -1.74, "RPBE": -1.58}, {"member": "at a depth of 2.8 Å (O132, which was bonded to three Al)", "note": "In HSE06 the program warned that an end may lie above its minimum, which would make the barrier from it too low. In HSE06 the path dips at least 0.09 eV under its start on that side of the top, so the barrier from that dip is higher.", "HSE06": -0.72, "HISS": -0.91, "r²SCAN": -0.79, "r²SCAN+rVV10": -0.76, "RPBE": -0.54}, {"member": "at a depth of 5.2 Å (O140, which was bonded to three Al)", "HSE06": -1.44, "HISS": -1.63, "r²SCAN": -1.45, "r²SCAN+rVV10": -1.42, "RPBE": -1.09}], "agreement": {"margin": 0.05, "all methods": {"on_each_member's_sign": {"agree": 4, "disagree": 0}, "on_each_pair's_order": {"agree": 5, "disagree": 0, "too_close_to_tell": 1}}, "HISS against HSE06": {"on_each_member's_sign": {"agree": 4, "disagree": 0}, "on_each_pair's_order": {"agree": 5, "disagree": 0, "too_close_to_tell": 1}, "mean_difference": -0.16, "mean_absolute_difference_as_percent_of_the_mean_size": 14.3, "mean_absolute_difference_in_changes_between_members_as_percent_of_their_mean_size": 7.8}, "r²SCAN against HSE06": {"on_each_member's_sign": {"agree": 4, "disagree": 0}, "on_each_pair's_order": {"agree": 5, "disagree": 0, "too_close_to_tell": 1}, "mean_difference": -0.0725, "mean_absolute_difference_as_percent_of_the_mean_size": 6.5, "mean_absolute_difference_in_changes_between_members_as_percent_of_their_mean_size": 9.8}, "r²SCAN+rVV10 against HSE06": {"on_each_member's_sign": {"agree": 4, "disagree": 0}, "on_each_pair's_order": {"agree": 5, "disagree": 0, "too_close_to_tell": 1}, "mean_difference": -0.0475, "mean_absolute_difference_as_percent_of_the_mean_size": 5.1, "mean_absolute_difference_in_changes_between_members_as_percent_of_their_mean_size": 10.9}, "RPBE against HSE06": {"on_each_member's_sign": {"agree": 4, "disagree": 0}, "on_each_pair's_order": {"agree": 5, "disagree": 0, "too_close_to_tell": 1}, "mean_difference": 0.19, "mean_absolute_difference_as_percent_of_the_mean_size": 16.9, "mean_absolute_difference_in_changes_between_members_as_percent_of_their_mean_size": 24.6}}}, {"quantity": "the top's height over the separated reactants, with the site neutral, any molecule in the gas and any carrier at the band edge of In₀.₅Ga₀.₅As, in eV", "methods_and_checks": ["Plane-wave PAW DFT, with waves that fade out about a cutoff of 510 eV and end at 561, the one k-point (¼, ¼, ¼) and 0.01 eV of Gaussian smearing. A learned potential proposed each route, and r²SCAN and HSE06 each relaxed its ends and its elastic band, unless a member's note says otherwise. The other hybrids are single points on HSE06's path, and the other functionals on r²SCAN's. Each member has its own lowest route, so the partner atoms can differ, as well as what the series changes. A route has a start and an end. Each is this route's own local minimum, with the reactants or the products side by side, and their lowest form can lie well under it. A site alone was relaxed once from the clean stack's structure, with no search for lower forms. Against 10 measured activation energies of H₂'s reaction with dangling bonds and of the H's loss, with zero-point terms, HSE06 was 0.35 eV off on average (16% of their size). That missed our marks, but beat predicting no change between like cases. The others' mean misses were: HISS 0.36 eV (17%), r²SCAN 0.39 eV (18%). At the Si and Ge of a channel, its barriers counted from H₂ in the gas were on average 0.33 eV too low (21%), and its energies to free an H atom 0.48 eV too high (18%). Some of the measured barriers count from H₂ dissolved in the oxide, which could move that first error by 0.1 eV (6%) either way. Those are all in Si, SiGe, SiC or SiO₂, and no other material's, passivant's or step's energy was checked. On Al₂O₃ on As-terminated In₀.₅Ga₀.₅As(001): Its faces' As was allowed to bond to the film's metal but not to O, which sets a large dipole. Seven As atoms there are threefold. In HSE06 the film's bands, and probably its defects' levels with them, lie 1.7 eV lower against the channel than on a cation-terminated (001) face, and the barrier for electrons is 1.1 eV in place of 2.8. Measured barriers are nearer the latter."], "members": [{"member": "at a depth of 1.8 Å (O214, which was bonded to four Al)", "note": "In HSE06 the program warned that an end may lie above its minimum, which would make the barrier from it too low. In HSE06 the path dips at least 0.06 eV under its start on that side of the top, so the barrier from that dip is higher. The two paths differ in whether O110–Al122 changes, so some of the functionals' spread may come from that.", "HSE06": 0.81, "HISS": 0.76, "r²SCAN": 0.77, "r²SCAN+rVV10": 0.69, "RPBE": 1.25}, {"member": "at a depth of 5.2 Å (O140, which was bonded to three Al)", "HSE06": 1.0, "HISS": 1.0, "r²SCAN": 0.94, "r²SCAN+rVV10": 0.84, "RPBE": 1.31}], "agreement": {"margin": 0.05, "all methods": {"on_each_member's_sign": {"agree": 2, "disagree": 0}, "on_each_pair's_order": {"agree": 1, "disagree": 0}}, "HISS against HSE06": {"on_each_member's_sign": {"agree": 2, "disagree": 0}, "on_each_pair's_order": {"agree": 1, "disagree": 0}, "mean_difference": -0.025, "mean_absolute_difference_as_percent_of_the_mean_size": 2.8, "mean_absolute_difference_in_changes_between_members_as_percent_of_their_mean_size": 26.3}, "r²SCAN against HSE06": {"on_each_member's_sign": {"agree": 2, "disagree": 0}, "on_each_pair's_order": {"agree": 1, "disagree": 0}, "mean_difference": -0.05, "mean_absolute_difference_as_percent_of_the_mean_size": 5.5, "mean_absolute_difference_in_changes_between_members_as_percent_of_their_mean_size": 10.5}, "r²SCAN+rVV10 against HSE06": {"on_each_member's_sign": {"agree": 2, "disagree": 0}, "on_each_pair's_order": {"agree": 1, "disagree": 0}, "mean_difference": -0.14, "mean_absolute_difference_as_percent_of_the_mean_size": 15.5, "mean_absolute_difference_in_changes_between_members_as_percent_of_their_mean_size": 21.1}, "RPBE against HSE06": {"on_each_member's_sign": {"agree": 2, "disagree": 0}, "on_each_pair's_order": {"agree": 1, "disagree": 0}, "mean_difference": 0.375, "mean_absolute_difference_as_percent_of_the_mean_size": 41.4, "mean_absolute_difference_in_changes_between_members_as_percent_of_their_mean_size": 68.4}}}]}